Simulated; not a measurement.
{"material": "amorphous SiO₂/largely crystalline HfO₂ with an oxide layer of Eu", "family": "dipole layers between amorphous silica and largely crystalline hafnia", "design": {"dopant": "Eu", "codopant": null, "share": 50}, "added_cations_1e14_per_cm2": {"Eu": 7.26}, "method": "Learned potentials made this structure. NEP89 quenched the two films, and PET-MAD relaxed them, and then, with every mass set to 25 u, melted the middle of the stack at 5000 K, held it at 3200 K for 4.5 ps, cooled it to 1400 K in 9 ps and then to 100 K, and relaxed it. r²SCAN in VASP at 420 eV (PAW, Γ point, dipole correction) then relaxed it for up to 12 steps, towards 0.12 eV/Å. Atoms tagged 0 stayed where the potentials put them, and those tagged 2 moved as one body. A threshold shift is the vacuum step of a blank, which is the same stack with a layer of HfO₂, less this stack's. The learned potential is poor for open 4f shells, so it melted Y in place of Eu, and only the DFT relaxation tells the two apart. There Eu is trivalent, with its 4f electrons held in the core, so their levels are left out of the gap. Our DFT code has no PAW file of Eu, Gd or Yb with 4f in the core, so VASP calculated these cells. The undoped ones are our DFT code's.", "check_against_measurements": "This method missed its check: for six elements, differences between mean shifts were 0.32 V off, where 0.25 was allowed and predicting no change gives 0.44. That supports a large change's direction, and not its size. The other quantities are unchecked. No measured shift was compared for Eu.", "limits": "There is no silicon channel, gate metal or fixed charge, and the layer was put at the interface by hand. The potentials have no explicit long-range electrostatics. PET-MAD's energies favour large dipoles more than r²SCAN's do, so it probably exaggerates differences between layers. The slab's free faces can set its gap. The melt's height is fixed by an assumed volume for each oxide, which the added thickness mostly repeats.", "note": "This is one small glass. Its step scatters from glass to glass by 0.6 to 1.2 V, depending on the layer, so only the mean of many is a prediction. A state's shares are of its weight inside VASP's PAW spheres, and another division would give other shares.", "zero_of_the_shifts": "The blank only adds HfO₂ to HfO₂, which should shift nothing, yet its vacuum step lies 0.26 ± 0.05 V from that of the stack with no layer, for an unknown cause. So the zero of these shifts is unsure by about that much, and those from the blank were mostly more negative than the measured ones.", "threshold_shift_of_all_cells_V": {"mean": -0.406, "standard_error": 0.071, "cells": 128, "mean_from_the_stack_with_no_layer": -0.141}, "r2SCAN": {"vacuum_step_hafnia_less_silica_eV": -0.194, "slab_gap_eV": 3.639, "highest_filled_state_shares": {"Si": 0.0, "O": 0.95, "Hf": 0.05, "Eu": 0.0}, "lowest_empty_state_shares": {"Si": 0.07, "O": 0.27, "Hf": 0.15, "Eu": 0.51}, "threshold_shift_V": -1.601, "largest_force_left_eV_per_angstrom": 0.167, "dopants": {"Eu": {"effective_coordination_number": 4.85, "oxygen_bond_angstrom": 2.295, "share_of_its_oxygens_on_Si": 0.29, "share_of_its_oxygens_on_Hf": 0.77}}, "Si_O_Si_bridges": 43, "oxygens_on_one_Si": 10, "O_O_bonds": 0}, "structure_from_the_learned_potentials": {"cell_angstrom": [10.5, 10.5, 29.0], "elements": "Si O O Si O O Si O O O O O O O O O O O Si Si O Si O O O O Si Si O O Si O O Si Si O Si O Si Si O O O O Si Si O O O O O O O Si Si O O O Si Si Si O O Si O O O Si O O O Si O O O O Hf O O O O Hf O O O O Hf O O O O O O Hf O Hf O O Hf O O O O Hf Hf Hf Hf Hf O Hf Hf Hf Hf O Hf Hf Hf O Hf O O O O Hf O Hf O O O O O O O O O O Hf O O Hf O Hf O O Eu O O O Eu O Eu Eu O Eu O O O Eu O O Eu Eu O O", "tags": "00100110100011011001000010011011101100100111100001101101110010010111010111121121111211222212122221221222112121112122112211122111221212221122211211111111111111111111", "positions_angstrom": [[9.808, 4.388, 5.856], [6.827, 3.411, 7.65], [0.187, 3.944, 12.371], [0.954, 9.727, 6.304], [6.502, 7.398, 5.308], [5.258, 7.159, 9.572], [3.012, 4.554, 9.102], [2.878, 5.903, 8.212], [8.099, 7.35, 9.658], [0.759, 0.532, 5.318], [5.803, 4.938, 5.86], [9.678, 7.114, 7.312], [6.632, 6.588, 11.72], [8.87, 10.089, 13.915], [9.866, 4.404, 7.471], [3.135, 8.412, 9.065], [9.571, 8.91, 11.323], [4.779, 7.23, 7.145], [6.358, 0.833, 6.292], [8.376, 9.873, 10.72], [8.28, 4.0, 5.462], [10.03, 7.358, 5.748], [0.396, 3.266, 5.363], [7.738, 0.859, 7.19], [6.347, 4.499, 10.03], [0.888, 8.255, 5.622], [6.811, 3.658, 6.054], [9.696, 5.006, 11.651], [1.771, 10.041, 10.709], [4.859, 0.7, 7.008], [10.39, 3.952, 8.984], [8.573, 2.254, 13.852], [4.4, 10.285, 10.729], [3.263, 0.778, 7.442], [5.839, 3.397, 8.96], [3.25, 5.251, 10.621], [3.914, 7.117, 8.488], [10.159, 9.804, 7.326], [8.929, 0.948, 13.024], [6.037, 6.415, 6.503], [4.265, 3.652, 8.469], [3.003, 6.116, 13.037], [5.631, 1.975, 9.768], [1.591, 3.79, 9.063], [6.612, 7.534, 10.381], [0.844, 1.93, 6.168], [7.196, 6.24, 7.662], [6.655, 10.052, 5.311], [10.175, 5.834, 5.182], [3.33, 2.233, 11.346], [9.978, 5.14, 10.039], [2.39, 1.992, 6.731], [3.526, 8.041, 11.588], [4.217, 1.345, 10.297], [7.415, 8.677, 5.705], [1.278, 7.016, 10.969], [10.005, 2.578, 9.72], [3.166, 1.148, 9.013], [9.21, 0.554, 7.837], [8.287, 7.394, 8.08], [0.17, 7.823, 11.881], [6.299, 2.237, 5.447], [8.869, 8.301, 5.06], [3.137, 9.253, 10.489], [10.222, 1.77, 7.368], [8.181, 4.514, 11.924], [8.129, 0.669, 11.658], [6.656, 4.891, 11.594], [7.6, 8.695, 7.347], [8.872, 0.003, 9.33], [2.43, 9.941, 6.972], [2.747, 6.564, 11.517], [9.74, 3.911, 15.851], [9.724, 6.544, 12.353], [4.635, 1.764, 15.895], [6.212, 8.943, 23.928], [8.44, 3.963, 17.302], [6.669, 4.312, 16.549], [2.714, 8.946, 23.93], [2.541, 9.74, 15.285], [9.558, 0.036, 20.142], [0.59, 9.92, 14.45], [8.259, 5.837, 17.897], [4.459, 6.54, 21.926], [5.743, 9.068, 14.222], [9.52, 7.764, 19.32], [4.457, 2.542, 23.502], [9.71, 6.504, 23.887], [0.961, 9.265, 22.117], [2.711, 3.691, 23.94], [7.651, 7.363, 15.797], [6.208, 1.249, 23.873], [2.66, 7.074, 15.879], [2.711, 10.38, 22.397], [0.953, 1.294, 21.917], [6.213, 10.38, 22.4], [4.457, 1.29, 21.916], [3.217, 7.585, 19.098], [9.712, 10.384, 22.403], [9.712, 8.948, 23.935], [1.129, 8.965, 18.017], [4.462, 9.263, 22.111], [7.961, 1.293, 21.921], [4.462, 7.796, 23.507], [8.066, 6.509, 19.877], [7.894, 0.837, 19.368], [0.958, 2.542, 23.507], [3.017, 8.45, 17.365], [6.206, 3.691, 23.93], [0.915, 10.39, 19.414], [6.251, 6.584, 17.076], [2.19, 5.086, 16.178], [7.964, 7.796, 23.507], [2.714, 10.469, 20.295], [6.209, 5.131, 22.406], [2.71, 5.132, 22.412], [4.5, 6.145, 19.774], [4.131, 4.714, 15.33], [0.962, 7.798, 23.512], [9.709, 1.252, 23.878], [6.367, 7.379, 18.854], [6.176, 0.107, 20.222], [4.673, 5.449, 17.878], [9.711, 5.134, 22.413], [7.964, 6.542, 21.925], [10.447, 2.99, 14.271], [2.75, 3.483, 17.202], [4.932, 2.422, 18.698], [7.962, 4.016, 22.12], [7.965, 9.265, 22.114], [6.288, 5.316, 20.339], [2.711, 6.503, 23.883], [7.338, 0.092, 17.652], [2.707, 1.249, 23.868], [0.96, 4.018, 22.125], [6.214, 6.5, 23.878], [4.436, 0.841, 19.672], [2.8, 5.233, 20.283], [4.456, 4.013, 22.115], [7.959, 2.545, 23.507], [9.708, 3.693, 23.939], [4.811, 3.506, 16.942], [9.64, 5.281, 20.287], [0.957, 6.545, 21.929], [1.123, 1.643, 10.819], [5.612, 4.294, 12.6], [4.948, 8.125, 16.545], [6.935, 9.072, 10.875], [2.436, 1.349, 16.584], [0.701, 1.352, 15.226], [7.661, 8.244, 13.879], [5.702, 10.3, 16.295], [0.078, 1.084, 12.722], [3.678, 4.026, 13.337], [1.717, 3.991, 14.581], [3.918, 10.347, 17.839], [1.136, 1.336, 18.272], [3.683, 8.1, 14.194], [8.303, 2.627, 18.704], [10.217, 8.612, 15.465], [9.725, 7.513, 17.148], [0.986, 6.365, 19.668], [0.789, 5.927, 17.478], [1.043, 8.54, 13.034]]}, "structure_after_r2SCAN": {"cell_angstrom": [10.5, 10.5, 29.0], "elements": "Si O O Si O O Si O O O O O O O O O O O Si Si O Si O O O O Si Si O O Si O O Si Si O Si O Si Si O O O O Si Si O O O O O O O Si Si O O O Si Si Si O O Si O O O Si O O O Si O O O O Hf O O O O Hf O O O O Hf O O O O O O Hf O Hf O O Hf O O O O Hf Hf Hf Hf Hf O Hf Hf Hf Hf O Hf Hf Hf O Hf O O O O Hf O Hf O O O O O O O O O O Hf O O Hf O Hf O O Eu O O O Eu O Eu Eu O Eu O O O Eu O O Eu Eu O O", "tags": "00100110100011011001000010011011101100100111100001101101110010010111010111121121111211222212122221221222112121112122112211122111221212221122211211111111111111111111", "positions_angstrom": [[9.808, 4.388, 5.856], [6.827, 3.411, 7.65], [0.096, 3.663, 12.37], [0.954, 9.727, 6.304], [6.502, 7.398, 5.308], [5.235, 7.065, 9.576], [2.986, 4.53, 9.066], [2.878, 5.903, 8.212], [8.098, 7.255, 9.651], [0.759, 0.532, 5.318], [5.803, 4.938, 5.86], [9.678, 7.114, 7.312], [6.646, 6.51, 11.71], [8.719, 9.844, 13.886], [9.866, 4.404, 7.471], [3.145, 8.406, 9.074], [9.522, 8.748, 11.252], [4.779, 7.23, 7.145], [6.358, 0.833, 6.292], [8.349, 9.755, 10.671], [8.28, 4.0, 5.462], [10.03, 7.358, 5.748], [0.396, 3.266, 5.363], [7.738, 0.859, 7.19], [6.348, 4.442, 10.034], [0.888, 8.255, 5.622], [6.811, 3.658, 6.054], [9.647, 4.793, 11.688], [1.756, 9.964, 10.769], [4.859, 0.7, 7.008], [10.375, 3.895, 8.967], [8.444, 2.034, 13.864], [4.379, 10.217, 10.754], [3.263, 0.778, 7.442], [5.825, 3.357, 8.963], [3.203, 5.163, 10.599], [3.914, 7.117, 8.488], [10.159, 9.804, 7.326], [8.817, 0.724, 13.05], [6.037, 6.415, 6.503], [4.265, 3.652, 8.469], [2.878, 5.933, 13.016], [5.589, 1.935, 9.769], [1.564, 3.773, 8.992], [6.599, 7.446, 10.363], [0.844, 1.93, 6.168], [7.196, 6.24, 7.662], [6.655, 10.052, 5.311], [10.175, 5.834, 5.182], [3.295, 2.134, 11.38], [9.938, 5.012, 10.084], [2.39, 1.992, 6.731], [3.472, 7.916, 11.593], [4.186, 1.273, 10.312], [7.415, 8.677, 5.705], [1.226, 6.912, 10.93], [9.966, 2.502, 9.664], [3.163, 1.106, 9.014], [9.21, 0.554, 7.837], [8.287, 7.394, 8.08], [0.084, 7.653, 11.848], [6.299, 2.237, 5.447], [8.869, 8.301, 5.06], [3.118, 9.177, 10.539], [10.222, 1.77, 7.368], [8.114, 4.365, 11.97], [8.123, 0.544, 11.616], [6.614, 4.814, 11.609], [7.6, 8.695, 7.347], [8.866, -0.068, 9.305], [2.43, 9.941, 6.972], [2.681, 6.454, 11.509], [9.534, 3.388, 16.017], [9.702, 6.344, 12.364], [4.469, 1.204, 16.008], [5.944, 8.208, 23.967], [8.217, 3.391, 17.444], [6.466, 3.7, 16.658], [2.446, 8.211, 23.969], [2.246, 9.296, 15.389], [9.316, -0.615, 20.241], [0.341, 9.543, 14.548], [7.982, 5.272, 17.968], [4.191, 5.806, 21.965], [5.703, 8.689, 14.364], [9.282, 7.119, 19.426], [4.189, 1.808, 23.541], [9.442, 5.77, 23.926], [0.693, 8.53, 22.156], [2.443, 2.956, 23.978], [7.399, 6.84, 15.931], [5.94, 0.515, 23.912], [2.448, 6.641, 15.947], [2.443, 9.645, 22.435], [0.685, 0.56, 21.956], [5.945, 9.646, 22.439], [4.189, 0.555, 21.955], [2.938, 6.926, 19.15], [9.444, 9.65, 22.442], [9.444, 8.213, 23.974], [0.897, 8.537, 18.048], [4.194, 8.528, 22.15], [7.693, 0.559, 21.96], [4.194, 7.062, 23.545], [7.801, 5.89, 19.937], [7.669, 0.22, 19.526], [0.69, 1.808, 23.546], [2.779, 7.92, 17.505], [5.938, 2.957, 23.968], [0.681, 9.868, 19.558], [6.0, 6.006, 17.148], [2.09, 4.658, 16.254], [7.696, 7.062, 23.546], [2.495, 9.754, 20.359], [5.941, 4.396, 22.445], [2.441, 4.397, 22.451], [4.242, 5.497, 19.835], [4.013, 4.227, 15.369], [0.693, 7.064, 23.551], [9.441, 0.517, 23.916], [6.077, 6.755, 18.943], [5.903, -0.517, 20.257], [4.39, 4.88, 17.9], [9.443, 4.4, 22.452], [7.696, 5.808, 21.964], [10.317, 2.643, 14.401], [2.558, 2.982, 17.195], [4.62, 1.807, 18.744], [7.694, 3.282, 22.159], [7.697, 8.531, 22.153], [6.017, 4.647, 20.373], [2.443, 5.769, 23.922], [7.302, -0.612, 17.811], [2.439, 0.515, 23.907], [0.692, 3.283, 22.164], [5.946, 5.766, 23.916], [4.169, 0.248, 19.781], [2.586, 4.522, 20.331], [4.188, 3.279, 22.154], [7.691, 1.81, 23.546], [9.44, 2.959, 23.978], [4.609, 2.93, 17.005], [9.323, 4.58, 20.307], [0.689, 5.811, 21.968], [1.0, 1.565, 10.938], [5.519, 4.276, 12.596], [4.711, 7.568, 16.598], [6.882, 9.007, 10.754], [2.231, 0.811, 16.756], [0.489, 0.969, 15.328], [7.678, 7.822, 14.027], [5.605, 9.746, 16.445], [-0.015, 0.853, 12.84], [3.546, 3.782, 13.282], [1.506, 3.748, 14.605], [3.733, 9.734, 17.955], [0.967, 0.881, 18.529], [3.59, 7.767, 14.34], [8.002, 1.985, 18.764], [9.79, 8.165, 15.361], [9.478, 7.014, 17.193], [0.727, 5.642, 19.702], [0.589, 5.422, 17.448], [0.897, 8.358, 13.047]]}, "run_times": ["melt and quench of 2 cells with the learned potential PET-MAD, 64 runs (164 atoms): 2,331 to 5,099 s each on 4 vCPUs (AMD EPYC, Intel Xeon).", "r²SCAN relaxation in VASP, 128 runs (164 atoms): 930 to 4,250 s each on 16 vCPUs (AMD EPYC, Intel Xeon).", "HSE06 single point in VASP, 4 runs (164 atoms): 1,273 to 1,551 s each on 16 vCPUs (AMD EPYC)."]}